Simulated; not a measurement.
{"formula": "Ca2AgScSe4", "space_group": "P2/m", "property": "refractive index and optical absorption", "method": {"name": "r²SCAN by independent particles, moved to HSE06's gap, without excitons, local fields, phonons or spin–orbit coupling", "program": "dft", "known_error": "In our tests on 54 crystals with direct gaps over 1.2 eV, it missed the refractive index measured below the gap by 3% on average, while Abbe numbers were about a quarter too high, and absorption near the edge was often only half the measured."}, "notes": ["The onsets share the error of HSE06's gap. In our tests on 80 compounds of Cu or Ag, HSE06 missed the measured gap by 0.35 eV on average, and was usually too narrow.", "Coordinates of k are in the reciprocal axes of the conventional cell.", "The remaining notes are on the crystal's structure and ground state.", "r²SCAN puts Cu's and Ag's filled d levels too high, so such a compound's gap is typically 0.6 to 1.1 eV too narrow, and can close."], "caution": "Some of these results are doubtful; see the notes after them.", "values": {"refractive_index_at_long_wavelengths": 2.57, "electronic_permittivity": 6.62, "refractive_index_at_589_nm": 2.85, "refractive_index_at_589_nm_by_polarisation": {"at 43° from a": 2.75, "along b": 2.79, "at 24° from c": 3.0}, "birefringence_at_long_wavelengths": 0.122, "birefringence_at_589_nm": 0.254, "abbe_number": null, "onset_of_direct_absorption_at_1_per_μm_eV": 2.41, "onset_above_band_gap_eV": 1.1, "onset_of_direct_absorption_at_10_per_μm_eV": 2.65, "direct_absorption_at_589_nm_per_μm": 0.25, "efficiency_of_an_ideal_solar_cell_0.5_μm_thick_by_direct_absorption_percent": 10.4}, "structure": {"cell": {"a": 6.965, "b": 4.08, "c": 7.133, "beta": 109.6}, "sites": [["Ag", "1a", 0, 0, 0], ["Ca", "1e", 0.5, 0.5, 0], ["Ca", "1g", 0.5, 0, 0.5], ["Sc", "1f", 0, 0.5, 0.5], ["Se", "2m", 0.2345, 0, 0.7326], ["Se", "2n", 0.2332, 0.5, 0.2587]], "relaxed_in": "r²SCAN", "starting_structure": "a calculated one from the Alexandria database"}, "ground_state": {"method": "r²SCAN", "program": "dft", "energy_above_hull_meV_per_atom": 75, "magnetic_order": "none"}, "notes_on_the_results": {"notes": ["Every transition is moved up by 0.66 eV, which makes the least direct gap 1.78 eV, as in HSE06. The band gap in HSE06 is 1.31 eV, and without phonons nothing is absorbed between the two.", "The transition across r²SCAN's least direct gap, at a point near k = (0.07, 0, −0.33), is weak: its Kane energy 2|p|²/m is 0.04 eV, as a mean over polarisations. The first transition at that point whose mean Kane energy is 1 eV or more lies 1.91 eV higher.", "Direct absorption that is under 1 per μm, but can still matter in a thick piece, begins at the least direct gap of 1.78 eV.", "Some polarisation reaches 1 per μm at 1.81 eV, but from 1.98 to 2.36 eV none does, and only at 2.48 eV do they all. The first polarisation lies along b and the last at 45° from a, 90° apart. In between, the strongest absorption falls back to 0.33 per μm, at 2.12 eV.", "Up to 9 eV, the mean ε₂, smoothed by 0.1 eV, has peaks of 3.9 at 3.0 eV and 8.7 at 6.0 eV.", "Light of 589 nm lies above the direct gap, so the index there is the real part of a complex one, which we haven't tested and which can change fast with the wavelength. The mean index rises by 0.4711 from 656 to 486 nm, for an Abbe number of 3.9, which doesn't count, since the crystal absorbs at or near those wavelengths.", "Sunlight (AM1.5G) offers 35.6 mA/cm² above the band gap of 1.31 eV, of which a film 500 nm thick on a mirror, with no reflection at its front, absorbs 11.5 by direct transitions. With only the radiative loss of a perfect absorber with that gap, a film's efficiency would be 10.4%. With so indirect a gap a real film also absorbs with a phonon's help, as silicon does, and could be far more efficient.", "A weaker band lies below the main absorption, and the onset at 1 per μm may be either's."]}, "run_times": {"this_property": ["HSE06 single point with band energies (8 atoms, 80 k-points, bands at 7 k-points): 24 s on 16 vCPUs (AMD EPYC).", "r²SCAN single point with independent-particle optics (8 atoms, 168 k-points, 84-point k-mesh for the optics, 108 bands, k·p interpolation between the k-points): 73 s on 4 vCPUs (AMD EPYC).", "r²SCAN single point with independent-particle optics (8 atoms, 168 k-points, 1 k-point for the optics, 28 empty bands): 27 s on 4 vCPUs (AMD EPYC).", "Together these used 13 vCPU-minutes."]}}